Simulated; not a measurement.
{"formula": "Fe13O14", "space_group": "R-3", "property": "Bader charges", "method": {"name": "r²SCAN+U (U = 2.5 eV on Fe), with Bader's analysis of the density", "program": "our DFT code", "known_error": "In our tests on over 100 crystals, our DFT code's and VASP's mean charges of an element differed by 0.01 e in the median, and by about 0.3 e at most, in perchlorates, where our DFT code's match a calculation with all the electrons."}, "notes": ["Sites are numbered by element in the order of the structure's list, and are given only where an element's atoms differ by 0.05 e or more.", "A Bader charge is not an oxidation state: in a salt it's usually smaller, and in an alloy it also counts how the atoms share the space.", "Our own script averages the atoms' charges, and gives any maximum of the density on a bond between two like atoms of a non-metal or metalloid to those atoms.", "Electrons between the atoms, as in an electride, count as an atom's unless the density has a maximum there.", "The remaining notes are on the crystal's structure and ground state.", "r²SCAN+U can choose the wrong magnetic order, or give one to a crystal that really has none."], "caution": "The crystal's structure or ground state is in some doubt; see the notes after the results.", "values": {"mean_charges_e": {"Fe": 1.5, "O": -1.4}, "charges_of_unlike_sites_e": {"Fe1": 1.86, "Fe2": 1.42, "Fe3": 1.52}, "mean_basin_volumes_Å3": {"Fe": 8.9, "O": 11.7}}, "structure": {"cell": {"a": 8.015, "c": 15.023}, "sites": [["Fe", "3a", 0, 0, 0], ["Fe", "18f", 0.0545, 0.2297, 0.6613], ["Fe", "18f", 0.0474, 0.2479, 0.1678], ["O", "6c", 0, 0, 0.2416], ["O", "18f", 0.0416, 0.2256, 0.918], ["O", "18f", 0.0456, 0.2606, 0.4116]], "relaxed_in": "r²SCAN+U (U = 2.5 eV on Fe)", "starting_structure": "a calculated one from the Materials Project"}, "ground_state": {"method": "r²SCAN+U", "program": "our DFT code", "energy_above_hull_meV_per_atom": 42, "magnetic_order": "ferrimagnetic"}, "notes_on_the_results": {"notes": ["The remaining notes are on the crystal's structure and ground state.", "The lowest calculated mixture of competing phases rests on the fitted energy of Fe, with which that metal's compounds are usually off by 0.1 eV for each of its atoms, and seldom by over 0.3. Alloys and other metal-rich compounds of Fe are left out in r²SCAN+U, and one of them might lower the mixture.", "The ground state's Fermi level lies less than 0.1 eV below a gap of about 1.1 eV, with 1 hole between them for every 27 atoms.", "The crystal comes out as a metal with its U, which suits insulators: a U favours moments, and an order of charges or orbitals that would open a gap can be missed."]}, "run_times": {"this_property": ["Our DFT code, r²SCAN+U single point with Bader charges (27 atoms, 10×10×10 k-mesh, spin-polarised): 5.0 min on 16 vCPUs (AMD EPYC)."]}}